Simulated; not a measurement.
{"formula": "Sr2CaPN", "space_group": "P4/mmm", "property": "spin–orbit splittings at the band edges", "method": {"name": "r²SCAN with spin–orbit coupling", "program": "dft", "known_error": "In our tests on 11 semiconductors with no atom heavier than tellurium, r²SCAN's split-off energies were typically 5% under the measured ones (in Carrier and Wei, arXiv:cond-mat/0403409), while its gaps are usually too narrow, and its spin splittings have had only one test against measurement (Sakano et al., arXiv:1205.3005)."}, "notes": ["The bands, and so the gap, were made self-consistent with spin–orbit coupling, with no atom moved.", "The crystal has an inversion, which with time reversal keeps every level twofold, so no band's spins are split."], "values": {"r²SCAN_gap_without_the_coupling_eV": 0.66, "r²SCAN_gap_with_the_coupling_eV": 0.66, "valence_top_at": "Γ", "conduction_bottom_at": "Γ", "valence_spin_splitting_meV": 0, "valence_spin_splitting_coefficient_α_eV_Å": 0, "conduction_spin_splitting_meV": 0, "conduction_spin_splitting_coefficient_α_eV_Å": 0}, "structure": {"cell": {"a": 5.053, "c": 4.723}, "sites": [["Sr", "2e", 0, 0.5, 0.5], ["Ca", "1a", 0, 0, 0], ["P", "1c", 0.5, 0.5, 0], ["N", "1b", 0, 0, 0.5]], "relaxed_in": "r²SCAN", "starting_structure": "a calculated one from the Alexandria database"}, "ground_state": {"method": "r²SCAN", "program": "dft", "energy_above_hull_meV_per_atom": 64, "magnetic_order": "none"}, "notes_on_the_results": {"notes": ["Without the coupling, the valence edge at Γ has three levels within 181 meV. With it, the second pair of levels there lies 7.7 meV lower than the first, and the third 187 meV lower. The closest fit to one threefold level has a split-off energy of 12 meV. That doesn't count as a value, since unrelated levels can fit so small an energy by chance.", "Without the coupling, the conduction edge isn't a threefold level that lies clear of the other bands, so it gets no split-off energy.", "The remaining notes are on the crystal's structure and ground state.", "At its size, the gap in r²SCAN is typically 20 to 40% too narrow, by our tests, and can be under half the real one."]}, "run_times": {"this_property": ["r²SCAN+SOC single point with band energies (5 atoms, 128 k-points, with a search for the band edges over many further k-points): 7 s on 16 vCPUs (AMD EPYC)."]}}